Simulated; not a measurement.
{"formula": "YMnRu", "space_group": "Imma", "property": "optical response and colour of a metal", "method": {"name": "r²SCAN", "program": "dft", "known_error": "In our tests on 21 metals, its reflectance near 633 nm missed the measured one by 4 percentage points in the median, but by 19 to 28 in copper, TiN and AuAl₂, and in an earlier test by 38 in VN."}, "notes": ["The spectrum is that of independent particles, without local fields or spin–orbit coupling. The free electrons' damping isn't calculated, but taken as 0.1 eV. The transitions between bands are smeared by 0.1 eV, and their lifetimes, which would smooth peaks and dips, are left out.", "A reflectance is a flat surface's at normal incidence, and the colour is that of its mirror reflection in daylight. They and ε are means over polarisations. The film is free-standing and has that mean ε, and the sunlight is AM1.5G. The sphere is far smaller than the wavelength, and a value for a range is a mean over photon energy.", "These are the figures of the magnetic order that is given, and can change much with that order. The plasma energy and colour can be far off if the moments are false.", "The lowest plasmon is taken as the first energy at which ε₁ rises through zero with an ε₂ under 2, or under 5 if that zero is sharp. The strongest peak of energy loss can lie far higher. Over 8 eV ε₁ often grazes zero, so the plasmon can be many eV wide, and another zero could have counted. Its energy hasn't been tested against measurement.", "The remaining notes are on the crystal's structure and ground state.", "r²SCAN can give a metal moments that are too large, or that the real one lacks, and can choose the wrong order.", "r²SCAN's large moments on Mn made several metals' volumes over 5% too large in our tests."], "values": {"unscreened_plasma_energy_of_free_electrons_eV": 3.64, "least_unscreened_plasma_energy_over_polarisations_eV": 2.89, "polarisation_of_plasmon_and_onset": "along a", "lowest_plasmon_eV": 12.91, "interband_onset_eV": null, "reflectance_percent": {"450 nm": 54, "550 nm": 55, "633 nm": 59, "650 nm": 59}, "permittivity_at_633_nm": {"ε1": -3.6, "ε2": 22}, "interband_ε2": {"0.5 eV": 75, "0.75 eV": 51, "1 eV": 39, "1.25 eV": 33, "1.5 eV": 30, "2 eV": 21, "3 eV": 17, "5 eV": 7.1}, "plasmonic_quality_−ε1/ε2_at_633_nm": 0.16, "colour_CIELAB": {"L*": 79, "a*": 3, "b*": 1, "C*": 3}, "sunlight_absorbed_by_an_opaque_piece_percent": 39, "daylight_through_a_10_nm_film_percent": 23, "width_of_hyperbolic_range_eV": 0.0, "absorption_of_a_small_sphere_in_water_um2_per_um3": {"400 to 700 nm": 14, "700 to 1350 nm": 4.5}, "mean_interband_ε2_from_800_to_2500_nm": 43}, "structure": {"cell": {"a": 5.454, "b": 5.183, "c": 7.67}, "sites": [["Y", "4e", 0, 0.25, 0.624], ["Mn", "4a", 0, 0, 0], ["Ru", "4c", 0.25, 0.25, 0.25]], "relaxed_in": "r²SCAN", "starting_structure": "a calculated one from the Alexandria database"}, "ground_state": {"method": "r²SCAN", "program": "dft", "energy_above_hull_meV_per_atom": 0, "magnetic_order": "antiferromagnetic"}, "notes_on_the_results": {"notes": ["The free electrons' plasma energy is 3.64 eV (4.5 along a, 3.4 along b and 2.9 along c). The plasmon is given for light polarised along a, where the crystal conducts best. That polarisation's ε₁ first rises through zero at 8.98 eV, but with an ε₂ of 2.2 that is too damped to count as a plasmon. With such a loss a zero counts only if its width is under a fifth of its energy, and this one's width is more than that energy. The lowest zero that is sharp, or has little loss, is the plasmon at 12.91 eV.", "For light polarised along a, the ε₂ of the transitions between bands is already over 1 at 0.3 eV, the lowest energy that is looked at, so no onset is given. A clear window, in which it stays under 1 just above the plasmon, is looked for only where the plasmon lies under 5 eV.", "At 633 nm, by axis, ε is −9.0 + 21i along a, 0.22 + 23i along b and −1.9 + 22i along c. Depending on the polarisation, it reflects 64% along a, 56% along b and 57% along c, a contrast of 8 points.", "The absorption of a small sphere of it in water has no strong, clear peak between 0.5 and 5 eV, but rises to 75 μm² per μm³ by 5 eV. The sphere's plasmon needs ε₁ near −3.5 and a small ε₂.", "From 1.16 eV to 2.77 eV, ε₁ is negative for one polarisation and positive for another. But to count as hyperbolic it has to be larger in size than ε₂ in both, and no such range is 0.05 eV wide. Within that stretch it comes nearest at 2.48 eV, where ε is −3.8 + 15i along a, 2.2 + 20i along b and 1.2 + 21i along c."]}, "run_times": {"this_property": ["r²SCAN single point with independent-particle optics (6 atoms, 10×10×10 k-mesh, 106 bands, k·p interpolation between the k-points, spin-polarised): 1.7 min on 16 vCPUs (AMD EPYC)."]}}